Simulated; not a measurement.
{"formula": "NpCu4Al8", "space_group": "I4/mmm", "property": "surface energy and work function", "of": {"face": "(1 0 1)", "terminations": ["Al, with Al at 0.30 Å and Cu2Al2 at 0.97 Å beneath it as cut", "NpCu2Al2, with Al at 1.23 Å beneath it as cut"]}, "method": {"name": "r²SCAN on a slab", "program": "dft", "known_error": "In our r²SCAN tests on four faces of Fe and Ni, work functions were 0.25 to 1.0 eV too low, and Fe's mean surface energy matched measurement; other magnets' are untested."}, "notes": ["The slab was started in the crystal's magnetic order, and no other was tried at the face.", "Its f electrons can settle in other orbitals than the crystal's, which isn't checked directly. In our tests that moved a metal's surface energy by about 0.1 J/m², and made an oxide's far too high.", "The surface stress is rough: in our test on one face of a metal, it went from 0.8 to 1.9 N/m with the mesh and the thickness.", "The moments are sizes, for each element's outermost atoms, however deep those lie. Each is within a sphere whose radius is about 0.4 of its atom's shortest bond, so a change in that bond at the face changes the value by that alone.", "The cut breaks 22.5 Al–Al (2.77 to 3.17 Å), 18.0 Cu–Al (2.55 to 2.68 Å), 11.2 Np–Al (3.05 to 3.19 Å), 4.5 Cu–Cu (2.54 Å) and 4.5 Np–Cu (3.35 Å) bonds per nm², for the two new faces together.", "The slab's two sides differ, so its energy and stress are their means, and any pair of numbers is in the order of the terminations.", "The slab is bare and stoichiometric. A learned potential (PET-OMat) chose its cut and starting positions, from which r²SCAN relaxed it, with its middle held. A reconstruction may have been missed, and no other thickness was tried.", "The values leave out spin–orbit coupling.", "The remaining notes are on the crystal's structure and ground state.", "A partly filled 5f shell has several states in r²SCAN, and a calculation can end in one that is up to 0.1 eV per atom above the lowest, with another gap and another ranking of the magnetic orders. In our tests, r²SCAN's volumes for metals with moments on uranium, plutonium or americium ran from 6% too small to 15% too large.", "The ground state's moments on neptunium are the spins alone, without the orbital moments that spin–orbit coupling brings. The real moments on neptunium, and their order, may be quite different, and in many such metals they vanish.", "DFT can miss strong correlation in the 5f bands of neptunium, so the real states at the Fermi level may be quite different.", "r²SCAN can give a metal moments that are too large, or that the real one lacks, and can choose the wrong order."], "caution": "Some of these results are doubtful; see the notes after them.", "values": {"mean_surface_energy_J_per_m2": 1.42, "work_function_eV": [4.27, 3.95], "mean_tensile_surface_stress_averaged_over_directions_N_per_m": 1.6, "outer_atoms_move_out_from_slab_middle_A": [{"Al": -0.12}, {"Al": 0.02, "Cu": -0.06, "Np": -0.04}], "moment_within_spheres_of_topmost_atoms_μB": [{"Np": 3.68}, {"Np": 3.81}], "their_moment_within_spheres_in_the_crystal_μB": [{"Np": 3.68}, {"Np": 3.68}]}, "structure": {"cell": {"a": 8.779, "c": 5.072}, "sites": [["Np", "2a", 0, 0, 0], ["Cu", "8f", 0.25, 0.25, 0.25], ["Al", "8i", 0.3477, 0, 0], ["Al", "8j", 0.2803, 0.5, 0]], "relaxed_in": "r²SCAN", "starting_structure": "a calculated one from the Materials Project", "slab": {"atoms": 52, "thickness_A": 17.6, "surface_cell": {"a": 6.71, "b": 6.71, "gamma": 98.1}}}, "ground_state": {"method": "r²SCAN", "program": "dft", "energy_above_hull_meV_per_atom": 0, "magnetic_order": "antiferromagnetic"}, "notes_on_the_results": {"notes": ["The final run lies 0.04 J/m² below the end of the relaxation, so it may be in another state of its spins or orbitals, in which the atoms weren't relaxed.", "Another cut of this face gives 1.37 J/m², as the mean of its two sides."]}, "run_times": {"this_property": ["The learned potential PET-OMat, first guess at the structure, which DFT may not use (26 atoms): 11 s on 4 vCPUs (AMD EPYC).", "The learned potential PET-OMat, screening and relaxations of candidate slabs, 4 runs: from 28 s (at most 96 atoms, 1 face) to 2.6 min (at most 158 atoms, 5 faces) on 16 vCPUs, summing to 5.3 min.", "r²SCAN relaxation in a fixed cell, 4 runs (spin-polarised, cell with vacuum): from 28 min (52 atoms, 36 k-points, 5 steps) to 78 min (78 atoms, 16 k-points, 5 steps) on 16 vCPUs (AMD EPYC), summing to 3.0 h.", "r²SCAN relaxation in a fixed cell (52 atoms, 24 k-points, spin-polarised, cell with vacuum, 5 steps): 95 min on 32 vCPUs (AMD EPYC).", "r²SCAN single point, 3 runs (spin-polarised, cell with vacuum): from 36 min (78 atoms, 36 k-points) to 92 min (52 atoms, 54 k-points) on 32 vCPUs (Intel Xeon), summing to 2.8 h.", "r²SCAN single point, 5 runs (spin-polarised): from 5.0 min (26 atoms, 648 k-points) to 43 min (52 atoms, 81 k-points, cell with vacuum) on 16 vCPUs (AMD EPYC), summing to 1.7 h.", "r²SCAN relaxation in a fixed cell, with its SCF unconverged (52 atoms, 24 k-points, spin-polarised, cell with vacuum, 3 steps): 58 min on 16 vCPUs (AMD EPYC).", "r²SCAN single point, with its SCF unconverged (52 atoms, 54 k-points, spin-polarised, cell with vacuum): 76 min on 16 vCPUs (AMD EPYC).", "Together these used 251 vCPU-hours.", "These runs were for 5 cuts of its faces together."]}}